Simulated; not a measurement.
{"formula": "C5H5N5O", "space_group": "P2_1/c", "property": "electric field gradients and quadrupole couplings", "method": {"name": "r²SCAN+rVV10", "program": "dft", "known_error": "In our tests on 74 crystals, 83 quadrupole couplings of various elements lay typically 10% from the measured ones, and within 25% four times in five, though small ones can be far off."}, "notes": ["The gradients are for atoms at rest. Vzz is the tensor's principal value of largest size. A coupling is the size of eQVzz/h, for the isotope's tabulated quadrupole moment Q (Stone, IAEA, INDC(NDS)-0833, 2021). A site's number counts its element's sites in the structure's order.", "Our tests had no ²H, and no ¹⁴N in a molecule. Where water or a CH₃, NH₃ or NH₄ group turns, a measured coupling is an average, and can be far smaller.", "The remaining notes are on the crystal's structure and ground state.", "In a crystal of molecules, the gap in r²SCAN+rVV10 was typically 35 to 45% narrower than by G₀W₀ in our tests."], "caution": "Some of these results are doubtful; see the notes after them.", "structure": {"cell": {"a": 4.979, "b": 8.899, "c": 14.065, "beta": 110.48}, "sites": [["C", "4e", 0.0257, 0.2408, 0.4368], ["C", "4e", 0.0773, 0.7219, 0.4098], ["C", "4e", 0.1233, 0.1681, 0.635], ["C", "4e", 0.2615, 0.6039, 0.6572], ["C", "4e", 0.2783, 0.0938, 0.5817], ["H", "4e", 0.1574, 0.1372, 0.7126], ["H", "4e", 0.1985, 0.6718, 0.2917], ["H", "4e", 0.3404, 0.0855, 0.4412], ["H", "4e", 0.3766, 0.5674, 0.4039], ["H", "4e", 0.3739, 0.5376, 0.7239], ["O", "4e", 0.4573, -0.009, 0.6183], ["N", "4e", 0.0622, 0.7082, 0.6575], ["N", "4e", 0.1187, 0.6893, 0.5096], ["N", "4e", 0.2247, 0.1371, 0.4818], ["N", "4e", 0.2318, 0.6466, 0.3655], ["N", "4e", 0.3064, 0.5872, 0.5707]], "relaxed_in": "r²SCAN+rVV10", "starting_structure": "a measured one from the Crystallography Open Database"}, "values": {"sites": {"C1": {"Vzz_1e21_V_per_m2": -1.56, "asymmetry": 0.12}, "C2": {"Vzz_1e21_V_per_m2": -3.02, "asymmetry": 0.29}, "C3": {"Vzz_1e21_V_per_m2": 0.63, "asymmetry": 0.09}, "C4": {"Vzz_1e21_V_per_m2": -2.72, "asymmetry": 0.74}, "C5": {"Vzz_1e21_V_per_m2": -2.86, "asymmetry": 0.83}, "H1": {"Vzz_1e21_V_per_m2": 2.9, "asymmetry": 0.11, "isotope": "2H", "quadrupole_coupling_size_MHz": 0.201, "highest_NQR_line_MHz": 0.156}, "H2": {"Vzz_1e21_V_per_m2": 3.23, "asymmetry": 0.17, "isotope": "2H", "quadrupole_coupling_size_MHz": 0.223, "highest_NQR_line_MHz": 0.177}, "H3": {"Vzz_1e21_V_per_m2": 2.18, "asymmetry": 0.24, "isotope": "2H", "quadrupole_coupling_size_MHz": 0.151, "highest_NQR_line_MHz": 0.122}, "H4": {"Vzz_1e21_V_per_m2": 3.21, "asymmetry": 0.2, "isotope": "2H", "quadrupole_coupling_size_MHz": 0.222, "highest_NQR_line_MHz": 0.177}, "H5": {"Vzz_1e21_V_per_m2": 2.61, "asymmetry": 0.07, "isotope": "2H", "quadrupole_coupling_size_MHz": 0.181, "highest_NQR_line_MHz": 0.139}, "O": {"Vzz_1e21_V_per_m2": -12.3, "asymmetry": 0.85, "isotope": "17O", "quadrupole_coupling_size_MHz": 7.63, "highest_NQR_line_MHz": 2.07}, "N1": {"Vzz_1e21_V_per_m2": -6.51, "asymmetry": 0.58, "Vzz_axis": "at 53° to its shortest bond (to C)", "isotope": "14N", "quadrupole_coupling_size_MHz": 3.22, "highest_NQR_line_MHz": 2.88}, "N2": {"Vzz_1e21_V_per_m2": -7.5, "asymmetry": 0.47, "Vzz_axis": "at 89° to its shortest bond (to C)", "isotope": "14N", "quadrupole_coupling_size_MHz": 3.71, "highest_NQR_line_MHz": 3.21}, "N3": {"Vzz_1e21_V_per_m2": -6.02, "asymmetry": 0.66, "Vzz_axis": "at 88° to the line to its nearest atom, an H", "isotope": "14N", "quadrupole_coupling_size_MHz": 2.98, "highest_NQR_line_MHz": 2.72}, "N4": {"Vzz_1e21_V_per_m2": -7.46, "asymmetry": 0.4, "Vzz_axis": "at 90° to the line to its nearest atom, an H", "isotope": "14N", "quadrupole_coupling_size_MHz": 3.69, "highest_NQR_line_MHz": 3.13}, "N5": {"Vzz_1e21_V_per_m2": 9.38, "asymmetry": 0.67, "Vzz_axis": "at 59° to its shortest bond (to C)", "isotope": "14N", "quadrupole_coupling_size_MHz": 4.63, "highest_NQR_line_MHz": 4.26}}}, "ground_state": {"method": "r²SCAN+rVV10", "program": "dft", "energy_above_hull_meV_per_atom": 152, "magnetic_order": "none"}, "notes_on_the_results": {"notes": ["By Löwdin's projections, N2's p orbital along the axis of Vzz holds 1.50 electrons, and the two across it 1.14 each on average; N4's p orbital along the axis of Vzz holds 1.65 electrons, and the two across it 1.29 each on average; N5's p orbital along the axis of Vzz holds 0.97 electrons, and the two across it 1.43 each on average. These counts move charge from anions to cations, so they compare only between sites with like neighbours, and to about 0.03 electron. In our tests such counts followed large changes of a gradient, but not always those of about 10%.", "Where the asymmetry is near 1, Vzz's sign and axis say little."]}, "run_times": {"this_property": ["r²SCAN+rVV10 single point with electric field gradients (64 atoms, 60 k-points): 36 s on 16 vCPUs (Intel Xeon).", "r²SCAN+rVV10 single point (64 atoms, 60 k-points): 36 s on 16 vCPUs (Intel Xeon).", "Together these used 19 vCPU-minutes."]}}